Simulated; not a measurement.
{"formula": "Sr5Ru4O15", "space_group": "P-3c1", "property": "refractive index and optical absorption", "method": {"name": "r²SCAN by independent particles, moved to HSE06's gap, without excitons, local fields, phonons or spin–orbit coupling", "program": "dft", "known_error": "We have no test on magnets, and in our tests on 54 other crystals with direct gaps over 1.2 eV, it missed the refractive index measured below the gap by 3% on average."}, "notes": ["The onsets share the error of HSE06's gap. In our one test on a magnet of a 4d or 5d metal HSE06's gap was about 2 eV wider than the measured one, and in 44 magnetic insulators of 3d metals it missed by 0.7 eV on average.", "The remaining notes are on the crystal's structure and ground state.", "r²SCAN can choose the wrong magnetic order, or give one to a crystal that really has none."], "caution": "Some of these results are doubtful; see the notes after them.", "values": {"refractive_index_at_long_wavelengths": 2.72, "electronic_permittivity": 7.39, "refractive_index_at_589_nm": 3.71, "refractive_index_at_589_nm_by_polarisation": {"across c": 3.71, "along c": 3.76}, "birefringence_at_long_wavelengths": 0.059, "birefringence_at_589_nm": 0.055, "abbe_number": null, "onset_of_direct_absorption_at_1_per_μm_eV": 1.93, "onset_above_band_gap_eV": 0.12, "onset_of_direct_absorption_at_10_per_μm_eV": 2.07, "direct_absorption_at_589_nm_per_μm": 17, "efficiency_of_an_ideal_solar_cell_0.5_μm_thick_by_direct_absorption_percent": 24.3}, "structure": {"cell": {"a": 5.563, "c": 22.445}, "sites": [["Sr", "2a", 0, 0, 0.25], ["Sr", "4d", "1/3", "2/3", 0.037], ["Sr", "4d", "1/3", "2/3", 0.3567], ["Ru", "4c", 0, 0, 0.0945], ["Ru", "4d", "1/3", "2/3", 0.1992], ["O", "6f", 0.4582, 0, 0.25], ["O", "12g", 0.1258, 0.3377, 0.6529], ["O", "12g", 0.1231, 0.3288, 0.4455]], "relaxed_in": "r²SCAN", "starting_structure": "a guess, made by putting other elements into another crystal's structure, and relaxing or resizing it with learned potentials"}, "ground_state": {"method": "r²SCAN", "program": "dft", "energy_above_hull_meV_per_atom": 0, "magnetic_order": "antiferromagnetic"}, "notes_on_the_results": {"notes": ["Every transition is moved up by 1.03 eV, which makes the least direct gap 1.81 eV, as in HSE06. That is also its band gap.", "The transition across r²SCAN's least direct gap, at M, is forbidden or nearly so: its Kane energy 2|p|²/m is under 0.01 eV. No transition at that point up to 3.0 eV higher has a mean Kane energy of 1 eV.", "The polarisations' onsets lie close together: their spread, from where one reaches 1 per μm to where all do, is 0.05 eV.", "Up to 9 eV, the mean ε₂, smoothed, has 6 peaks, of which the lowest in energy and the most prominent are 8.0 at 2.3 eV, 6.0 at 2.7 eV, 9.1 at 4.0 eV and 5.9 at 7.0 eV.", "Light of 589 nm lies above the direct gap, so the index there is the real part of a complex one, which we haven't tested and which can change fast with the wavelength. The mean index doesn't rise from 656 nm to 486, where it is 3.33 and 2.75, so it has no Abbe number.", "Sunlight (AM1.5G) offers 19.4 mA/cm² above the band gap of 1.81 eV, of which a film 500 nm thick on a mirror, with no reflection at its front, absorbs 17.5. With only the radiative loss of a perfect absorber with that gap, a film's efficiency would be 24.3%. That is as uncertain as the absorption near the edge.", "The shift exceeds the gap that it corrects, so the strength of the absorption near the edge is uncertain. Where that absorption is strong, the index is uncertain too, even at long wavelengths. In a magnet one shift for all transitions is crude, and those within an ion's own shell, which colour many such crystals, are missing.", "The remaining notes are on the crystal's structure and ground state.", "Without a U, the gap in r²SCAN of a compound with moments on an open d shell can be several times too narrow.", "The ground state leaves out spin–orbit coupling, which is strong on Ru, and can change or remove the moments, and with them the order and any gap."]}, "run_times": {"this_property": ["HSE06 single point with band energies (48 atoms, 16 k-points, bands at 4 k-points, spin-polarised): 2.8 min on 32 vCPUs (AMD EPYC).", "r²SCAN single point with independent-particle optics, 2 runs (48 atoms, 98 k-points, spin-polarised): 2.6 min (1 k-point for the optics, 150 empty bands) and 81 min (223 empty bands) on 16 vCPUs (AMD EPYC).", "Together these used 24 vCPU-hours."]}}